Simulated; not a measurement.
{"film": "amorphous In–Ga oxide (In:Ga = 3:1)", "defect": "an oxygen vacancy", "method": "Plane-wave PAW DFT in VASP 6.6.1, with the potentials In_d, Ga_d_GW, Zn, O and H, at 450 eV, in a periodic amorphous cell of about 72 metal atoms, made self-consistent at the one k-point (¼, ¼, ¼). Each run begins with a rough one in PBEsol, which in a charged cell gives a BRMIX warning, as it starts from neutral atoms. Every run is a single point at a structure that r²SCAN relaxed in our DFT code, in a cell that a learned potential had quenched. A defect's structure is a minimum from a search about one site. It needn't be the lowest there, nor its charge the stable one. The cell has one defect for about 100 O, and a uniform background cancels any charge. Its O are matched to the perfect film's by the least movement, which also names any vacant site, and a distance from the defect is from the nearest of that site and its H. r²SCAN and LAK are meta-GGAs, and HSE06 is a screened hybrid. A shift is a core electron's binding energy, as XPS sees it, less its element's mean in the perfect cell. An initial-state shift has no hole, and is that of the depth of r²SCAN's 1s level, for the metals too. A shift with the hole comes from the cost in total energy of taking an electron from one atom's O 1s, In 3d, Ga 2p or Zn 2p shell and out of the cell, while the valence electrons relax, without spin, and the atoms and the other core electrons are held. That cost less the 1s level's depth is set against its mean over eight O, or two atoms of that metal, drawn at random from the perfect cell, and the difference is added to the initial-state shift. A defect's cell is aligned with the perfect one on the levels of the half of the atoms that lie furthest from the defect. The atoms described are any hydroxyl's O, the nearest metal to any H on metal and, where electrons are trapped, the nearby metal or pair of metals whose spheres gain most s electrons in r²SCAN. Beside an H, those must also match the metals that hold the electrons in our DFT code. If that leaves no O or no metal, the most changed one is added, which is that within 4 Å whose 1s level the defect moves most, up or down. In, Ga and Zn count as bonded to O within 2.65, 2.35 and 2.5 Å, and to H within 2.45, 2.2 and 2.25, and H to O within 1.3.", "film's_making": "The film is modelled by 8 cubic, periodic and stoichiometric cells of 180 atoms, with no surface and no hydrogen of their own. A learned potential cooled each from a melt, at 10 K/ps from 1,900 to 700 K, at no pressure. r²SCAN relaxed the cells to zero pressure, though a cube keeps a shear stress of about 1 GPa, and aged them: it put a vacancy (neutral, and +2) or a proton at each O, or a hydride beside each metal atom, relaxed, undid that and relaxed again, and kept any form that was over 0.04 eV lower with no O–O or metal–metal bond. A wider search can still find lower ones. A sputtered or ALD film isn't made so, and its structure may differ.", "known_errors": "An initial-state shift can have the wrong sign beside a defect: in our first 450 or so defects, r²SCAN's hole added 0.4 to 1.0 eV at a hydroxyl, and took 0.3 to 1.0 eV from a metal with trapped electrons, 0.2 ± 0.1 from a hydride's metal and 0.1 ± 0.2 from an O beside a vacancy. Beside a charged defect that was alone, with no free carriers, the shifts would be roughly 0.2 eV higher for each positive charge and lower for each negative one, which can be 100% of them, and that isn't added. The few drawn atoms leave the zero of the shifts with a hole unsure by about 0.04 eV, or 8% of a shift of 0.5 eV. In five defects' cells, a cutoff of 600 eV or four k-points moved r²SCAN's shifts by at most 0.01 eV, or 2% of their mean size. Between gases, such shifts were within about 5% of those of PySCF with all electrons, though each metal had only two or three gases. No larger cell was tried, and no second code has repeated a film.", "lab_check": "Against hydroxyls' measured O 1s shifts in eight crystalline hydroxides and oxyhydroxides, r²SCAN's were 14% (0.16 eV) off on average, mostly too small, which passes our bar of 25%. LAK's and HSE06's were 12% off. In amorphous InGaZnO₄, ZnGa₂O₄ and ZnAl₂O₄, seven separations of O 1s from a metal's line, less the same in that metal's own oxide, were 92% (0.23 eV) off in r²SCAN, which misses that bar, though the sources themselves scatter by 0.1 to 0.3 eV. The shifts of metal–metal bonds in GaSe and InSe had the right sign and were 33% too small, but are too few for a test. No shift at a vacancy or a hydride was checked.", "series": "XPS shifts: oxygen vacancies in amorphous In–Ga oxide (In:Ga = 3:1)", "cell": {"name": "cell 4, site 89", "atoms_with_no_defect": "In54 Ga18 O108", "side_Å": 13.26, "film's_density_g/cm³": 6.51}, "charge": "+2", "metals_about_the_vacant_site_in_the_perfect_film": "In4Ga", "atoms_within_4_Å_of_the_defect_or_described_below,_by_their_numbers_in_this_cell,_xyz_in_Å": "the vacant site: 0.00 0.00 0.00; O 172: -1.26 -0.88 -0.56; Ga 67: 0.27 -1.80 -1.17; In 50: 1.30 -0.74 1.63; O 105: 0.85 -0.25 -2.07; O 145: -0.32 2.22 0.48; In 10: -2.01 0.70 1.03; In 26: -1.16 0.61 -2.12; In 46: 1.53 1.87 -0.84; O 125: 0.91 -2.38 0.41; O 94: -0.60 0.10 2.63; O 141: 2.03 1.29 1.25; O 166: -2.59 1.55 -0.88; O 139: -0.03 2.43 -2.30; O 124: 3.44 -0.90 0.80; In 13: 1.04 2.96 2.08; In 3: -3.08 -2.29 -0.27; O 165: -3.61 -0.77 1.10; In 39: -1.28 3.54 -0.93; O 131: 0.38 -2.44 3.03; O 84: 3.30 1.35 -1.75; O 160: 0.33 -3.22 -2.30", "about_this_form": ["The film doesn't go back once this defect is undone, so its changes include a lasting rearrangement."], "atoms": [{"line": "O 1s of atom 105", "is": "the most changed O within 4 Å", "neighbours_(and_how_many_O_each_metal_has)": "Ga at 1.88 Å (4 O), Ga at 1.91 Å (4 O), In at 2.19 Å (5 O), In at 2.55 Å (6 O)", "from_the_defect_Å": 2.25, "in_the_perfect_film": "Ga at 1.84 Å (4 O), Ga at 1.87 Å (5 O), In at 2.22 Å (6 O)", "moved_from_there_Å": 0.4, "initial-state_shift_in_r²SCAN_eV": 1.08, "of_which_the_change_from_the_perfect_film_eV": 0.97, "shift_with_the_hole_eV": {"r²SCAN": 1.1, "LAK": 1.13, "HSE06": 1.15}}, {"line": "In 3d of atom 13", "is": "the most changed metal within 4 Å", "neighbours": "O at 2.11, 2.14, 2.14, 2.23 and 2.25 Å; nearest metal In at 2.96 Å", "from_the_defect_Å": 3.76, "in_the_perfect_film": "O at 2.10, 2.12, 2.14, 2.16 and 2.17 Å; nearest metal In at 3.12 Å", "moved_from_there_Å": 0.39, "initial-state_shift_in_r²SCAN_eV": 0.57, "of_which_the_change_from_the_perfect_film_eV": 0.6, "shift_with_the_hole_eV": {"r²SCAN": 0.44, "LAK": 0.48, "HSE06": 0.47}}], "other_atoms_within_4_Å": {"columns": "the atom (and its neighbours), its distance from the defect in Å, its initial-state shift in r²SCAN, and the change in that from the perfect film, in eV", "rows": ["O 172 (In3Ga) 1.64 0.40 0.41", "Ga 67 (4 O, was 5 O) 2.16 0.51 0.48", "In 50 (6 O) 2.21 0.68 0.34", "O 145 (In4) 2.29 0.10 0.41", "In 10 (6 O) 2.36 0.27 0.30", "In 26 (5 O, was 6 O) 2.50 0.49 0.29", "In 46 (6 O) 2.56 0.28 0.44", "O 125 (In2Ga) 2.58 0.45 0.49", "O 94 (In3Ga, was In2Ga) 2.70 0.63 0.39", "O 141 (In4) 2.71 0.43 0.57", "O 166 (In4) 3.15 0.14 -0.11", "O 139 (In4) 3.35 0.34 0.23", "O 124 (In4) 3.64 -0.44 -0.12", "In 3 (6 O) 3.85 -0.05 -0.03", "O 165 (In3) 3.85 -0.05 0.01", "In 39 (6 O) 3.88 -0.03 0.18", "O 131 (In3Ga) 3.91 0.45 -0.09", "O 84 (In3) 3.97 -0.18 0.10", "O 160 (InGa2) 3.98 0.67 0.31"]}, "initial-state_shifts_in_r²SCAN_of_the_cell's_107_O": {"mean_change_from_the_perfect_film_of_the_13_within_4_Å_eV": 0.28, "greatest_eV": {"here": 1.08, "at_the_same_sites_in_the_perfect_film": 0.73}, "number_over_+0.8_eV": {"here": 1, "at_the_same_sites_in_the_perfect_film": 0}}, "rough_addition_to_the_shifts_beside_the_defect_if_it_were_alone,_with_no_background_or_free_carriers,_as_a_point_charge_in_the_film's_calculated_static_permittivity_eV": 0.34, "mean_seconds_for_one_hole_on_16_vCPUs,_with_the_last_two_starting_from_r²SCAN's_orbitals": {"the start in PBEsol": 292, "r²SCAN": 554, "LAK": 752, "HSE06": 2748}, "run_times": ["r²SCAN ground state, with core levels and field gradients, in VASP, 2 runs (179 to 180 atoms): 552 to 666 s each on 16 vCPUs (AMD EPYC).", "single points with a core hole in r²SCAN, then LAK, then HSE06, in VASP, 2 runs (179 atoms): 2,861 to 5,833 s each on 16 vCPUs (AMD EPYC, Intel Xeon).", "LAK ground state, with core levels and field gradients, in VASP (179 atoms): 1,137 s on 16 vCPUs (AMD EPYC).", "HSE06 ground state, with core levels and field gradients, in VASP (179 atoms): 3,393 s on 16 vCPUs (AMD EPYC)."]}